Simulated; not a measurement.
{"material": "amorphous SiO₂/largely crystalline HfO₂ with an oxide layer of Al", "family": "dipole layers between amorphous silica and largely crystalline hafnia", "design": {"dopant": "Al", "codopant": null, "share": 50}, "added_cations_1e14_per_cm2": {"Al": 7.26}, "method": "Learned potentials made this structure. NEP89 quenched the two films, and PET-MAD relaxed them, and then, with every mass set to 25 u, melted the middle of the stack at 5000 K, held it at 3200 K for 4.5 ps, cooled it to 1400 K in 9 ps and then to 100 K, and relaxed it. r²SCAN at 500 eV (PAW, Γ point, dipole correction) then relaxed it for up to 12 steps, towards 0.12 eV/Å. Atoms tagged 0 stayed where the potentials put them, and those tagged 2 moved as one body. The undoped stacks' and crystalline oxides' values were calculated beforehand in the DFT code, with the same PAW files. A threshold shift is the vacuum step of a blank, which is the same stack with a layer of HfO₂, less this stack's.", "check_against_measurements": "This method missed its check: for six elements, differences between mean shifts were 0.32 V off, where 0.25 was allowed and predicting no change gives 0.44. That supports a large change's direction, and not its size. The other quantities are unchecked. Measured with Al alone, in other stacks: +40 mV for each 10¹⁴/cm² (Suarez-Segovia et al., IEEE Electron Device Letters), and +0.12 V for 0.56 nm of its oxide (Zheng et al., IEEE Transactions on Electron Devices, 2022).", "limits": "There is no silicon channel, gate metal or fixed charge, and the layer was put at the interface by hand. The potentials have no explicit long-range electrostatics. PET-MAD's energies favour large dipoles more than r²SCAN's do, so it probably exaggerates differences between layers. The slab's free faces can set its gap. The melt's height is fixed by an assumed volume for each oxide, which the added thickness mostly repeats.", "note": "This is one small glass. Its step scatters from glass to glass by 0.6 to 1.2 V, depending on the layer, so only the mean of many is a prediction. A state's shares are as the DFT code divides it among the atoms, and another division would give other shares.", "zero_of_the_shifts": "The blank only adds HfO₂ to HfO₂, which should shift nothing, yet its vacuum step lies 0.26 ± 0.05 V from that of the stack with no layer, for an unknown cause. So the zero of these shifts is unsure by about that much, and those from the blank were mostly more negative than the measured ones.", "threshold_shift_of_all_cells_V": {"mean": 0.183, "standard_error": 0.08, "cells": 128, "mean_from_the_stack_with_no_layer": 0.448}, "r2SCAN": {"vacuum_step_hafnia_less_silica_eV": -2.01, "slab_gap_eV": 3.733, "highest_filled_state_shares": {"O": 0.94, "Si": 0.01, "Hf": 0.03, "Al": 0.02}, "lowest_empty_state_shares": {"O": 0.4, "Si": 0.0, "Hf": 0.6, "Al": 0.0}, "threshold_shift_V": 0.383, "largest_force_left_eV_per_angstrom": 0.107, "dopants": {"Al": {"effective_coordination_number": 3.86, "oxygen_bond_angstrom": 1.766, "share_of_its_oxygens_on_Si": 0.39, "share_of_its_oxygens_on_Hf": 0.52}}, "Si_O_Si_bridges": 43, "oxygens_on_one_Si": 10, "O_O_bonds": 0}, "structure_from_the_learned_potentials": {"cell_angstrom": [10.5, 10.5, 29.0], "elements": "O O O Si O Si Si Si O O O O O O Si O Si Si O O O O O O Si O Si O O Si Si Si O Si O O O Si Si O O O O O O O O Si O O O Si O Si O O O O O O Si O Si O Si O Si O Si O Si O O O O O O O Hf O O O O O O Hf Hf Hf O Hf O Hf O O Hf O O O O O O O O O O Hf O O Hf O O O O Hf O Hf Hf O O O O Hf O Hf O O Hf O O O Hf Hf O O Hf Hf Hf Hf O Hf Hf O O Hf O O O Al O O O O Al Al O O O Al Al Al Al O Al O", "tags": "10100011111111100111100011000101010111110011101110101110000000100111000011211211212212221111122212121121122211221111222221211221111121222221222111111111111111111111", "positions_angstrom": [[5.172, 7.662, 11.613], [4.009, 0.845, 6.013], [9.534, 2.548, 13.68], [4.506, 9.771, 6.128], [3.148, 3.468, 6.48], [2.521, 4.906, 7.076], [3.388, 4.965, 10.04], [8.875, 3.002, 9.502], [4.555, 10.178, 12.463], [10.135, 6.182, 11.069], [7.807, 0.88, 11.298], [9.957, 9.774, 12.618], [2.281, 5.835, 10.852], [8.685, 7.25, 13.033], [3.169, 0.536, 12.198], [4.399, 2.02, 8.373], [7.486, 9.611, 6.319], [3.991, 2.025, 9.965], [3.157, 2.016, 12.892], [3.074, 0.808, 10.58], [7.048, 9.11, 12.509], [7.993, 0.663, 6.178], [10.472, 0.589, 6.562], [8.596, 8.468, 5.905], [5.581, 9.227, 11.683], [7.363, 6.245, 10.957], [9.773, 7.464, 6.461], [3.448, 8.718, 5.416], [9.188, 4.302, 8.59], [2.38, 3.259, 13.56], [3.411, 1.947, 7.075], [8.722, 6.136, 11.861], [0.634, 7.739, 5.571], [10.017, 3.46, 12.345], [2.069, 1.305, 7.734], [1.978, 10.181, 12.821], [1.228, 7.652, 12.63], [7.641, 8.187, 13.874], [1.108, 6.903, 11.206], [7.41, 3.183, 10.115], [2.666, 6.396, 6.368], [0.243, 10.16, 8.958], [8.965, 8.795, 10.262], [3.174, 3.39, 10.317], [1.07, 3.7, 12.689], [9.349, 5.873, 6.388], [5.84, 9.721, 10.148], [0.794, 9.132, 13.247], [1.106, 8.046, 10.08], [8.902, 1.745, 8.456], [5.332, 1.901, 10.816], [9.834, 4.478, 7.102], [4.899, 5.335, 10.498], [6.843, 2.173, 11.269], [9.883, 2.911, 10.823], [1.863, 9.152, 7.257], [10.144, 7.732, 8.038], [6.03, 9.548, 5.546], [9.42, 3.087, 6.296], [0.948, 4.583, 7.25], [9.185, 1.55, 6.856], [3.348, 5.159, 8.434], [5.831, 6.639, 10.51], [7.209, 9.273, 7.882], [2.166, 7.961, 6.142], [6.813, 2.884, 12.692], [10.288, 8.664, 9.362], [8.909, 4.663, 12.605], [1.078, 0.036, 7.618], [4.611, 9.432, 7.725], [5.838, 8.989, 8.68], [5.655, 7.423, 9.068], [7.861, 10.428, 17.467], [0.777, 2.461, 17.826], [1.654, 4.284, 23.531], [3.214, 4.537, 14.002], [8.198, 0.672, 19.78], [4.093, 0.775, 23.581], [9.649, 0.853, 18.218], [3.547, 2.161, 17.934], [1.689, 2.538, 21.574], [7.328, 1.657, 15.192], [1.653, 0.784, 23.528], [6.906, 7.779, 23.532], [0.444, 0.805, 19.901], [5.531, 4.278, 22.058], [0.283, 4.281, 22.056], [8.199, 6.027, 23.156], [0.522, 4.24, 19.881], [7.089, 2.457, 19.465], [5.18, 9.698, 17.935], [1.808, 5.899, 19.503], [8.301, 5.335, 18.147], [4.096, 4.277, 23.582], [5.53, 0.776, 22.059], [9.344, 0.78, 23.584], [2.897, 0.412, 19.495], [1.691, 9.529, 21.574], [4.084, 7.033, 15.911], [9.347, 4.279, 23.581], [0.092, 9.551, 17.906], [0.812, 7.656, 20.016], [9.662, 2.532, 21.766], [3.411, 4.429, 16.648], [9.765, 1.066, 16.097], [8.197, 9.527, 23.157], [9.667, 9.532, 21.768], [4.414, 2.527, 21.768], [7.0, 9.603, 19.236], [3.053, 4.031, 19.662], [6.941, 6.03, 21.572], [9.665, 6.03, 21.762], [3.684, 6.227, 18.794], [4.519, 4.378, 18.375], [5.69, 7.842, 19.84], [10.024, 4.311, 17.9], [8.196, 2.529, 23.158], [4.416, 9.526, 21.766], [6.942, 9.524, 21.575], [6.906, 4.281, 23.528], [1.655, 7.778, 23.525], [4.371, 7.766, 17.648], [1.692, 6.026, 21.569], [0.487, 7.677, 16.35], [6.017, 6.208, 17.649], [4.416, 6.027, 21.765], [0.28, 0.783, 22.058], [5.641, 0.953, 19.79], [1.497, 6.367, 15.421], [4.573, 2.13, 15.474], [1.458, 9.422, 19.34], [1.932, 2.322, 19.442], [9.347, 7.777, 23.578], [8.171, 8.011, 19.21], [0.283, 7.778, 22.053], [5.534, 7.776, 22.058], [2.947, 6.026, 23.154], [2.946, 2.529, 23.157], [4.096, 7.776, 23.582], [7.128, 6.382, 19.45], [2.947, 9.526, 23.156], [6.939, 2.528, 21.575], [6.903, 0.778, 23.528], [7.505, 5.932, 16.152], [6.003, 4.32, 19.898], [7.012, 4.139, 15.273], [9.173, 6.933, 16.103], [8.214, 0.246, 15.756], [2.504, 8.448, 17.924], [6.06, 2.973, 17.726], [6.747, 7.167, 14.744], [0.688, 5.989, 17.895], [4.362, 0.641, 18.576], [6.106, 2.668, 15.97], [8.786, 2.762, 18.539], [1.749, 2.603, 15.044], [9.81, 3.953, 15.995], [7.792, 3.007, 14.065], [3.171, 2.711, 16.229], [10.451, 2.483, 15.332], [8.596, 9.879, 11.578], [0.685, 8.97, 14.849], [3.074, 5.701, 15.35], [8.171, 9.367, 14.776]]}, "structure_after_r2SCAN": {"cell_angstrom": [10.5, 10.5, 29.0], "elements": "O O O Si O Si Si Si O O O O O O Si O Si Si O O O O O O Si O Si O O Si Si Si O Si O O O Si Si O O O O O O O O Si O O O Si O Si O O O O O O Si O Si O Si O Si O Si O Si O O O O O O O Hf O O O O O O Hf Hf Hf O Hf O Hf O O Hf O O O O O O O O O O Hf O O Hf O O O O Hf O Hf Hf O O O O Hf O Hf O O Hf O O O Hf Hf O O Hf Hf Hf Hf O Hf Hf O O Hf O O O Al O O O O Al Al O O O Al Al Al Al O Al O", "tags": "10100011111111100111100011000101010111110011101110101110000000100111000011211211212212221111122212121121122211221111222221211221111121222221222111111111111111111111", "positions_angstrom": [[5.176, 7.625, 11.601], [4.009, 0.845, 6.013], [9.537, 2.464, 13.563], [4.506, 9.771, 6.128], [3.148, 3.468, 6.48], [2.521, 4.906, 7.076], [3.387, 4.94, 10.032], [8.849, 3.0, 9.475], [4.55, 10.136, 12.438], [10.132, 6.128, 11.01], [7.791, 0.89, 11.29], [9.946, 9.767, 12.575], [2.284, 5.816, 10.837], [8.686, 7.198, 12.971], [3.159, 0.463, 12.132], [4.399, 2.02, 8.373], [7.486, 9.611, 6.319], [3.976, 2.002, 9.951], [3.118, 1.945, 12.805], [3.073, 0.752, 10.519], [7.054, 9.08, 12.443], [7.993, 0.663, 6.178], [10.472, 0.589, 6.562], [8.596, 8.468, 5.905], [5.574, 9.192, 11.653], [7.362, 6.202, 10.911], [9.773, 7.464, 6.461], [3.448, 8.718, 5.416], [9.188, 4.302, 8.59], [2.359, 3.208, 13.429], [3.411, 1.947, 7.075], [8.722, 6.087, 11.801], [0.634, 7.739, 5.571], [10.013, 3.412, 12.269], [2.069, 1.305, 7.734], [1.983, 10.098, 12.763], [1.176, 7.601, 12.596], [7.616, 8.125, 13.774], [1.095, 6.867, 11.165], [7.382, 3.181, 10.078], [2.666, 6.396, 6.368], [0.243, 10.16, 8.958], [8.954, 8.783, 10.239], [3.154, 3.366, 10.309], [1.061, 3.677, 12.578], [9.349, 5.873, 6.388], [5.828, 9.72, 10.137], [0.77, 9.09, 13.189], [1.099, 8.036, 10.069], [8.902, 1.745, 8.456], [5.31, 1.878, 10.81], [9.834, 4.478, 7.102], [4.9, 5.303, 10.483], [6.819, 2.176, 11.239], [9.877, 2.875, 10.759], [1.863, 9.152, 7.257], [10.144, 7.732, 8.038], [6.03, 9.548, 5.546], [9.42, 3.087, 6.296], [0.948, 4.583, 7.25], [9.185, 1.55, 6.856], [3.348, 5.159, 8.434], [5.828, 6.609, 10.487], [7.209, 9.273, 7.882], [2.166, 7.961, 6.142], [6.788, 2.919, 12.641], [10.285, 8.665, 9.353], [8.911, 4.615, 12.564], [1.078, 0.036, 7.618], [4.611, 9.432, 7.725], [5.838, 8.989, 8.68], [5.655, 7.423, 9.068], [7.741, 10.389, 17.293], [0.682, 2.375, 17.638], [1.547, 4.171, 23.337], [3.221, 4.477, 13.831], [8.087, 0.562, 19.615], [3.986, 0.662, 23.386], [9.551, 0.758, 18.059], [3.45, 2.054, 17.746], [1.582, 2.424, 21.38], [7.313, 1.632, 15.041], [1.546, 0.671, 23.333], [6.799, 7.665, 23.337], [0.349, 0.71, 19.718], [5.424, 4.165, 21.863], [0.175, 4.168, 21.861], [8.092, 5.914, 22.961], [0.416, 4.133, 19.693], [6.978, 2.351, 19.274], [5.07, 9.6, 17.741], [1.707, 5.785, 19.318], [8.197, 5.24, 17.999], [3.989, 4.164, 23.387], [5.423, 0.663, 21.864], [9.236, 0.667, 23.389], [2.794, 0.298, 19.287], [1.584, 9.416, 21.379], [4.04, 6.954, 15.716], [9.239, 4.166, 23.387], [-0.034, 9.446, 17.755], [0.702, 7.543, 19.822], [9.555, 2.419, 21.571], [3.375, 4.347, 16.459], [9.724, 0.966, 15.954], [8.09, 9.414, 22.962], [9.56, 9.419, 21.573], [4.307, 2.414, 21.574], [6.892, 9.511, 19.044], [2.95, 3.931, 19.457], [6.834, 5.916, 21.378], [9.558, 5.916, 21.568], [3.577, 6.138, 18.607], [4.438, 4.312, 18.198], [5.581, 7.749, 19.662], [9.906, 4.213, 17.73], [8.089, 2.416, 22.964], [4.308, 9.413, 21.571], [6.835, 9.41, 21.38], [6.798, 4.168, 23.334], [1.548, 7.664, 23.331], [4.267, 7.675, 17.456], [1.584, 5.912, 21.375], [0.436, 7.565, 16.214], [5.912, 6.133, 17.495], [4.309, 5.914, 21.571], [0.172, 0.669, 21.864], [5.526, 0.844, 19.598], [1.449, 6.275, 15.258], [4.527, 2.026, 15.3], [1.352, 9.307, 19.147], [1.838, 2.219, 19.244], [9.24, 7.664, 23.384], [8.059, 7.924, 19.006], [0.175, 7.665, 21.859], [5.427, 7.663, 21.864], [2.839, 5.913, 22.959], [2.838, 2.415, 22.962], [3.988, 7.663, 23.388], [7.026, 6.296, 19.276], [2.84, 9.412, 22.961], [6.832, 2.414, 21.381], [6.795, 0.664, 23.334], [7.412, 5.89, 16.0], [5.896, 4.212, 19.724], [6.939, 4.102, 15.151], [9.11, 6.827, 15.955], [8.159, 0.204, 15.597], [2.371, 8.322, 17.716], [5.974, 2.877, 17.541], [6.673, 7.112, 14.598], [0.609, 5.857, 17.707], [4.258, 0.538, 18.376], [6.045, 2.604, 15.78], [8.698, 2.665, 18.406], [1.708, 2.561, 14.911], [9.68, 3.83, 15.833], [7.824, 3.024, 13.97], [3.139, 2.627, 16.052], [10.425, 2.388, 15.216], [8.587, 9.889, 11.531], [0.663, 8.929, 14.791], [3.031, 5.629, 15.161], [8.138, 9.281, 14.705]]}, "run_times": ["melt and quench of 2 cells with the learned potential PET-MAD, 64 runs (164 atoms): 2,243 to 5,578 s each on 4 vCPUs (AMD EPYC, Intel Xeon).", "r²SCAN relaxation, 128 runs (164 atoms): 92 to 671 s each on 16 vCPUs (AMD EPYC, Intel Xeon).", "HSE06 single point, 4 runs (164 atoms): 344 to 856 s each on 16 vCPUs (AMD EPYC, Intel Xeon)."]}